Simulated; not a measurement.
{"formula": "ZrAuGe2", "space_group": "P4/nmm", "property": "Bader charges", "method": {"name": "r²SCAN, with Bader's analysis of the density", "program": "our DFT code", "known_error": "In our tests on over 100 crystals, our DFT code's and VASP's mean charges of an element differed by 0.01 e in the median, and by about 0.3 e at most, in perchlorates, where our DFT code's match a calculation with all the electrons."}, "notes": ["Sites are numbered by element in the order of the structure's list, and are given only where an element's atoms differ by 0.05 e or more.", "A Bader charge is not an oxidation state: in a salt it's usually smaller, and in an alloy it also counts how the atoms share the space.", "Our own script averages the atoms' charges, and gives any maximum of the density on a bond between two like atoms of a non-metal or metalloid to those atoms.", "Electrons between the atoms, as in an electride, count as an atom's unless the density has a maximum there.", "The values leave out spin–orbit coupling."], "structure": {"origin_choice": 2, "cell": {"a": 3.912, "c": 9.478}, "sites": [["Zr", "2c", 0.25, 0.25, 0.2716], ["Au", "2a", 0.75, 0.25, 0], ["Ge", "2b", 0.75, 0.25, 0.5], ["Ge", "2c", 0.25, 0.25, 0.7945]], "relaxed_in": "r²SCAN", "starting_structure": "a calculated one from the Alexandria database"}, "values": {"mean_charges_e": {"Zr": 1.54, "Au": -0.52, "Ge": -0.51}, "charges_of_unlike_sites_e": {"Ge1": -0.56, "Ge2": -0.46}, "mean_basin_volumes_Å3": {"Zr": 14.5, "Au": 19.1, "Ge": 19.5}}, "ground_state": {"method": "r²SCAN", "program": "our DFT code", "energy_above_hull_meV_per_atom": 67, "magnetic_order": "none"}, "run_times": {"this_property": ["Our DFT code, r²SCAN single point with Bader charges (8 atoms, 588 k-points): 20 s on 4 vCPUs (AMD EPYC)."]}}